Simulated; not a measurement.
{"formula": "YCoC", "space_group": "P4_2/mmc", "property": "shifts of the vibrations at Γ with pressure", "method": {"name": "harmonic modes at Γ, from force constants by displacements in r²SCAN, in cells with 2% less and more volume, with the shape and atoms relaxed, in the same magnetic order", "program": "The DFT code, with our own scripts for the modes and their slopes", "known_error": "In our only test on a metal, Sb, the slope was nearly twice the measured one, while in 14 insulators without moments, half of 62 measured slopes, all under 10 cm⁻¹ per GPa, were met within 0.4."}, "notes": ["A Grüneisen parameter is −d ln ν/d ln V, and a slope is that times the frequency over the bulk modulus, both at zero pressure and 0 K.", "In our tests, two codes' Grüneisen parameters differed by up to 0.15 for lines above 170 cm⁻¹, and mostly by up to 0.4 for those from 90 to 150, and none under 90 was compared. For a line near 90 cm⁻¹ that pressure softens fast, they were −5.9 and −4.4.", "In our tests on 20 non-magnetic metals in r²SCAN, 1.5 times the k-points along each axis changed the highest line's Grüneisen parameter by 3% or less in 18, and by 10 and 14% in the other two.", "The k-points can move a metal's low modes far: in our tests a denser mesh raised one by half in one metal, and made a large imaginary one real in another.", "The remaining notes are on the crystal's structure and ground state.", "r²SCAN can give a metal moments that are too large, or that the real one lacks, and can choose the wrong order."], "caution": "Some of these results are doubtful; see the notes after them.", "structure": {"cell": {"a": 3.632, "c": 6.946}, "sites": [["Y", "2e", 0, 0, 0.25], ["Co", "2b", 0.5, 0.5, 0], ["C", "2c", 0, 0.5, 0]], "relaxed_in": "r²SCAN", "starting_structure": "a calculated one from the Materials Project"}, "values": {"highest_mode_slope_cm-1_per_GPa": 8.7, "highest_mode_gruneisen_parameter": 1.46, "least_gruneisen_parameter_of_modes_from_50_cm-1": 0.6, "modes": [{"frequency_cm-1": 131, "symmetry": "Eu", "allowed_in": "infrared", "gruneisen_parameter": 0.7, "slope_cm-1_per_GPa": 0.7, "kinetic_energy_and_motion": "Co 75%"}, {"frequency_cm-1": 139, "symmetry": "Eg", "allowed_in": "Raman", "gruneisen_parameter": 1.6, "slope_cm-1_per_GPa": 1.7, "kinetic_energy_and_motion": "Y 100%"}, {"frequency_cm-1": 169, "symmetry": "B2u", "allowed_in": "neither Raman nor infrared", "gruneisen_parameter": 0.6, "slope_cm-1_per_GPa": 0.8, "kinetic_energy_and_motion": "Co 98%"}, {"frequency_cm-1": 199, "symmetry": "Eu", "allowed_in": "infrared", "gruneisen_parameter": 1.57, "slope_cm-1_per_GPa": 2.3, "kinetic_energy_and_motion": "Co 66%, Y 32%"}, {"frequency_cm-1": 203, "symmetry": "A2u", "allowed_in": "infrared", "gruneisen_parameter": 1.73, "slope_cm-1_per_GPa": 2.6, "kinetic_energy_and_motion": "Co 57%, Y 42%"}, {"frequency_cm-1": 233, "symmetry": "B1g", "allowed_in": "Raman", "gruneisen_parameter": 1.68, "slope_cm-1_per_GPa": 2.9, "kinetic_energy_and_motion": "Y 100%"}, {"frequency_cm-1": 517, "symmetry": "B2u", "allowed_in": "neither Raman nor infrared", "gruneisen_parameter": 1.08, "slope_cm-1_per_GPa": 4.2, "kinetic_energy_and_motion": "C 98%"}, {"frequency_cm-1": 543, "symmetry": "A2u", "allowed_in": "infrared", "gruneisen_parameter": 1.13, "slope_cm-1_per_GPa": 4.6, "kinetic_energy_and_motion": "C 91%"}, {"frequency_cm-1": 545, "symmetry": "Eu", "allowed_in": "infrared", "gruneisen_parameter": 1.13, "slope_cm-1_per_GPa": 4.6, "kinetic_energy_and_motion": "C 93%"}, {"frequency_cm-1": 793, "symmetry": "Eu", "allowed_in": "infrared", "gruneisen_parameter": 1.46, "slope_cm-1_per_GPa": 8.7, "kinetic_energy_and_motion": "C 83%, Co 17%; stretches Co–C"}], "bulk_modulus_GPa": 134, "percent_change_of_axes_for_1_percent_of_volume": {"a": 0.28, "c": 0.44}}, "ground_state": {"method": "r²SCAN", "program": "dft", "energy_above_hull_meV_per_atom": 0, "magnetic_order": "antiferromagnetic"}, "notes_on_the_results": {"notes": ["If it's really a metal, free electrons largely hide the infrared lines.", "A separate calculation of its harmonic spectrum, by frozen waves, found no imaginary mode at its own wavevectors."]}, "run_times": {"this_property": ["r²SCAN relaxation in a fixed cell, 5 runs (24 atoms, 245 k-points, spin-polarised): from 30 s (1 step) to 55 s (3 steps) on 16 vCPUs (AMD EPYC), summing to 3.7 min.", "r²SCAN finite-difference Γ-point phonons with their ground state, 3 runs (24 atoms, 245 k-points, spin-polarised): 47 min each on 16 vCPUs (AMD EPYC), summing to 2.4 h.", "Together these used 39 vCPU-hours."]}}